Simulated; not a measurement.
{"formula": "RbUReO6", "space_group": "Imm2", "property": "band gap", "method": {"name": "HSE06, without phonons or spin–orbit coupling", "program": "dft", "known_error": "We have no test on such magnets, and in our tests on four magnetic dioxides of actinides HSE06 missed the measured gap by 0.3 eV on average."}, "notes": ["Whether the gap is direct is judged in the zone of the magnetic cell, which is twice as large as the crystal's primitive cell and folds its bands.", "HSE06 with spin–orbit coupling isn't set up here for magnets.", "Spin–orbit coupling, which is left out, splits a partly filled f shell, and may change this gap markedly.", "An atomic sphere holds only a third to three quarters of a 4d or 5d ion's spin.", "The remaining notes are on the crystal's structure and ground state.", "The ground state's moments on uranium are the spins alone, without the orbital moments that spin–orbit coupling brings. The real moments on uranium, and their order, may be quite different, or they may vanish.", "The ground state's band edges weren't searched for again with spin–orbit coupling, so its gap with that may be too wide. The ground state's two gaps alone don't show whether spin–orbit coupling has inverted the bands.", "r²SCAN+U can choose the wrong magnetic order, or give one to a crystal that really has none."], "caution": "Some of these results are doubtful; see the notes after them.", "values": {"band_gap_eV": 0.81, "gap_type": "indirect", "least_direct_gap_eV": 0.85, "band_gap_with_spin_orbit_eV": null, "sizes_of_the_largest_moments_within_atomic_spheres_μB": {"U": 0.93, "Re": 0.35}}, "structure": {"cell": {"a": 7.364, "b": 7.801, "c": 10.659}, "sites": [["Rb", "2a", 0, 0, 0], ["Rb", "2b", 0, 0.5, 0.1998], ["U", "4d", 0, 0.25, 0.5791], ["Re", "4c", 0.2506, 0, 0.3288], ["O", "2a", 0, 0, 0.2931], ["O", "2a", 0, 0, 0.6568], ["O", "2b", 0, 0.5, 0.4993], ["O", "2b", 0, 0.5, 0.861], ["O", "8e", 0.215, 0.173, 0.4508], ["O", "8e", 0.2173, 0.3283, 0.7037]], "relaxed_in": "r²SCAN+U (U = 1 eV on uranium)", "starting_structure": "a calculated one from the Alexandria database"}, "ground_state": {"method": "r²SCAN+U", "program": "dft", "energy_above_hull_meV_per_atom": 117, "band_gap_eV": 0.13, "band_gap_with_spin_orbit_eV": 0.07, "magnetic_order": "antiferromagnetic"}, "notes_on_the_results": {"notes": ["HSE06 can hold up moments and open a false gap in a compound of a 4d or 5d metal that is really a metal, as many ruthenates and molybdates are.", "The remaining notes are on the crystal's structure and ground state.", "The crystal's relaxation began in space group Imma with 18 atoms in the primitive cell, and didn't keep that symmetry."]}, "run_times": {"this_property": ["HSE06 single point with band energies, 3 runs (36 atoms, 16 k-points, spin-polarised): from 7.5 min to 15 min (both of those: bands at 3 k-points) on 32 vCPUs (Intel Xeon), summing to 37 min.", "PBEsol+U single point, 2 runs (36 atoms, 4 k-points, spin-polarised): 18 to 36 s each on 4 vCPUs (Intel Xeon).", "PBEsol+U search for the lowest filling of the orbitals (36 atoms, 4 k-points, spin-polarised, light settings): 3.3 min on 4 vCPUs (Intel Xeon).", "Together these used 20 vCPU-hours."]}}